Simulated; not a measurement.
{"formula": "Li3Mn2Cl7", "space_group": "Cmc2_1", "property": "band gap", "method": {"name": "HSE06, without phonons or spin–orbit coupling", "program": "dft"}, "notes": ["HSE06's band edges were sought on its k-mesh, at points where the ground state's bands lie at or near their edges, and where its own levels pointed to a narrower gap. So a place that symmetry doesn't fix is usually taken from those bands, and is only rough.", "Excitations within a partly filled d shell can absorb light far below this gap.", "Coordinates of k are in the reciprocal axes of the conventional cell.", "The remaining notes are on the crystal's structure and ground state.", "r²SCAN+U can choose the wrong magnetic order, or give one to a crystal that really has none."], "structure": {"cell": {"a": 22.607, "b": 6.487, "c": 6.655}, "sites": [["Li", "4a", 0, 0.2335, 0], ["Li", "8b", 0.1989, 0.2742, 0.1069], ["Mn", "8b", 0.1066, 0.2517, 0.538], ["Cl", "4a", 0, 0.1202, 0.6204], ["Cl", "8b", 0.0764, 0.4089, 0.2043], ["Cl", "8b", 0.1384, 0.0779, 0.8561], ["Cl", "8b", 0.2097, 0.3812, 0.4711]], "relaxed_in": "r²SCAN+U (U = 1.7 eV on Mn)", "starting_structure": "a calculated one from the Alexandria database"}, "values": {"band_gap_eV": 5.5, "gap_type": "indirect", "valence_top_at": "zone-boundary point k = (0.5, 0.5, 0)", "conduction_bottom_at": "zone-boundary point k = (0.5, 0.5, 0.5)", "least_direct_gap_eV": 5.64, "least_direct_gap_at": "near k = (0.72, 0.07, 0)", "sizes_of_the_largest_moments_within_atomic_spheres_μB": {"Mn": 4.48}}, "ground_state": {"method": "r²SCAN+U", "program": "dft", "energy_above_hull_meV_per_atom": 36, "band_gap_eV": 4.63, "magnetic_order": "antiferromagnetic"}, "notes_on_the_results": {"on_the_method": {"known_error": "We have no test on such salts of divalent manganese, and in our tests on ten ionic halides without moments, to which it gave 4 to 6 eV, HSE06 was 1.1 to 2.6 eV narrower than the measured band gap."}}, "run_times": {"this_property": ["HSE06 single point with band energies (24 atoms, 15 k-points, bands at 8 k-points, spin-polarised): 64 s on 16 vCPUs (Intel Xeon)."]}}